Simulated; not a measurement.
{"fragment": "Al(iPr-amd)(C2H5)2", "formula": "AlC12H27N2", "abbreviations": {"iPr-amd": "N,N'-diisopropylacetamidinate, C8H17N2"}, "face": "η₂-CuAl(001)", "about": "Part of a network of reactions for the thermal atomic layer deposition of CuAl on itself. The slab was cut from the crystal at rev-vdW-DF2's lattice (a = 12.064, b = 4.085, c = 6.914 Å), and is 11.3 Å thick, with its lowest 70% of atoms held and Al and Cu outermost. That cell is monoclinic, with β = 124.9°. In rev-vdW-DF2 it had the lowest surface energy of 43 endings of 6 low-index faces that aren't polar, each in its smallest cell, at chemical potentials midway between those of the film's equilibria with its two neighbouring solids. In rev-vdW-DF2's tests of this slab with Cl, CO and an adatom, a finer k-mesh than the energies' moved an energy of adsorption by up to 0.02 eV (1.6%), a wider cell (where the site was the same) by 0.01 eV (1.1%), and more held layers by 0.05 eV (3.6%), where the percentages are of those energies' mean size. The film is taken to be this form of the crystal, though it may grow in another, or be amorphous.", "method": "Plane-wave PAW DFT. rev-vdW-DF2 made the structures and vibrations, from starts that learned potentials proposed, and r²SCAN+rVV10, optB88-vdW and RPBE are single points on those structures. optB88-vdW is close kin to rev-vdW-DF2, so their agreement shows little, and RPBE has no dispersion, so it binds large fragments too weakly. A star marks what is adsorbed. Each fragment is alone in its cell on a clean face, where a film that grows is crowded and rough. Energies are electronic, with no zero-point energy unless they say so. The slab is Al72Cu66, with its lowest 96 atoms held, in a cell of 1.48 nm² by 32.5 Å, with a dipole correction. Its k-mesh is 2×2 shifted for structures and 3×3 shifted for energies, which are extrapolated from a Gaussian smearing of 0.2 eV. Each energy had a search for lower electronic states. rev-vdW-DF2's also tested for a magnet, and the other methods have spin only where it found one. Free molecules and solids were relaxed in rev-vdW-DF2 too, in cells and meshes of their own, and each method has one cutoff for them and the slab. Atoms count as bonded within 1.22 times the sum of their covalent radii plus 0.1 Å, and hollows of different stacking aren't told apart. Wavenumbers are with the slab held still, so by the reduced mass the stretch of a bond to one of its atoms is too low, by up to about half where that atom is much the lighter.", "search": "The learned potential PET-MAD relaxed 112 starts, which were made by docking it at random sites. It then tried 96 changes to the lowest. Another learned potential relaxed 144 more starts. DFT relaxed 4 of the proposed structures.", "known_errors": ["Against 9 binding energies of H, O and small molecules on Ru, Rh and Ir, derived from measurements, the mean absolute error was 0.33 eV (29% of the mean size) in rev-vdW-DF2, 0.49 (43%) in r²SCAN+rVV10, 0.33 (29%) in optB88-vdW and 0.29 (25%) in RPBE. In rev-vdW-DF2, all of them were too strong. RPBE's error is mostly that of NH₃ and two alkanes, which it binds too weakly or not at all. In rev-vdW-DF2, 7 differences between them of over 0.2 eV (0.61 on average) were 25% off, and 100% had the right sign. So rev-vdW-DF2 missed our pass mark (0.2 eV and 25%, with differences under 50% off and 85% right in sign). Trends between faces are barely tested. No measured case had a halogen, a precursor or a large ligand, or was on Mo or a compound.", "In all 26 whole reactions that were checked against tabulated enthalpies (of metal halides, carbonyls and RuO₄), all four methods put the way from the gaseous precursor to the film too far uphill, by a mean 1.6 to 1.9 eV a molecule (47% to 57% of the mean size). Their spread doesn't show this error, and how it's shared among the steps is unknown.", "A random 75 early fragments were searched again, about three times as hard and from another seed. In rev-vdW-DF2 that found a state over 0.1 eV lower (3% of a mean formation energy) in 6 of them, by at most 0.8 eV. The larger ones among them had had about 50 to 65 starts on PET-MAD, where later ones have 112."], "first_starts_that_became_something_else_on_PET-MAD": {"Al(iPr-amd)(C2H5)* + C2H5*": 15}, "adsorption_energy_eV": {"reaction": "Al(iPr-amd)(C2H5)2(g) → Al(iPr-amd)(C2H5)2*", "rev-vdW-DF2": -1.25, "r²SCAN+rVV10": -1.31, "optB88-vdW": -1.51, "RPBE": 1.27, "range": "2.78 eV, 208% of their mean size (0.26 eV without RPBE)", "signs": "differ, but only by RPBE's"}, "formation_energy_eV": {"reaction": "Al(solid) + 12 CH4(g) + 2 NH3(g) → Al(iPr-amd)(C2H5)2* + 13.5 H2(g)", "rev-vdW-DF2": 6.96, "r²SCAN+rVV10": 8.09, "optB88-vdW": 6.35, "RPBE": 11.84, "range": "5.49 eV, 66% of their mean size (1.74 eV without RPBE)", "signs": "agree"}, "desorption": {"about": "Whole, by detailed balance with an ideal gas, assuming that every collision sticks with no barrier, on 15 sites a nm². It may react sooner. The adsorbate's atoms vibrate harmonically on a rigid slab, with imaginary modes and those under 50 cm⁻¹ raised to that, which understates the entropy of what is loosely bound.", "°C": [200, 300, 400], "rev-vdW-DF2_zero_point_change_on_adsorbing_eV": 0.01, "free_energy_of_adsorption_at_10_Pa_eV": {"rev-vdW-DF2": [0.56, 0.94, 1.32], "r²SCAN+rVV10": [0.49, 0.88, 1.25], "optB88-vdW": [0.3, 0.68, 1.05]}, "log10_rate_constant_per_s": {"rev-vdW-DF2": [9.7, 11.9, 13.5], "r²SCAN+rVV10": [9.0, 11.4, 13.0], "optB88-vdW": [6.9, 9.6, 11.5], "range": [2.8, 2.3, 2.0]}, "unbound_at_this_structure_or_too_weakly_bound_for_a_rate_in": ["RPBE"]}, "in_rev-vdW-DF2": {"bonded": "C to 1 Al; N to 1 Al (×2)", "bonds_to_the_slab_Å": {"C20–Al(s)": [2.08], "N21–Al(s)": [2.03], "N32–Al(s)": [2.03]}, "own_bonds_Å": {"Al1–C2": 2.02, "C2–C5": 1.54, "Al1–C9": 2.0, "C9–C12": 1.53, "Al1–C20": 2.51, "C16–C20": 1.53, "Al1–N21": 1.97, "C20–N21": 1.58, "N21–C22": 1.52, "C22–C24": 1.53, "C22–C28": 1.53, "Al1–N32": 2.02, "C20–N32": 1.57, "N32–C33": 1.52, "C33–C35": 1.53, "C33–C39": 1.53}, "bader_charge_e": -1.7, "bader_charges_e": {"Al1": 2.31, "C2": -0.62, "C5": 0.04, "C9": -0.66, "C12": 0.02, "C16": 0.01, "C20": -0.12, "N21": -1.43, "C22": 0.28, "C24": 0.03, "C28": -0.0, "N32": -1.42, "C33": 0.3, "C35": 0.0, "C39": -0.01}, "work_function_eV": {"clean": 4.1, "with_it": 3.79}, "largest_move_of_a_slab_atom_Å": 0.5, "wavenumbers_cm-1": "55 66 72 75 85 100 110 130 136 143 154 156 165 168 179 199 207 220 226 230 241 244 253 274 282 285 295 318 352 364 395 417 442 448 460 496 543 563 572 585 591 610 646 684 754 801 832 880 883 901 904 913 918 923 929 943 945 980 986 1009 1035 1062 1088 1092 1120 1130 1139 1154 1172 1182 1202 1228 1272 1303 1329 1337 1343 1350 1353 1361 1364 1367 1369 1378 1398 1416 1418 1423 1425 1427 1432 1435 1443 1443 1448 1450 1456 1461 1475 2753 2842 2868 2896 2900 2910 2911 2912 2920 2932 2942 2946 2953 2963 2967 2976 2978 2983 2985 2988 2999 3004 3007 3010 3016 3030 3049", "poses_and_their_eV_above_it_on_the_structures_mesh": [["C to 1 Al; N to 1 Al (×2)", 0.0], ["Al to 2 Al and 1 Cu; C to 1 Al; N to 1 Al", 0.02], ["Al to 1 Al and 1 Cu; N to 1 Al (×2)", 0.03]], "structure_Å": "Al1 0.00 0.00 3.14; C2 -0.42 -0.09 5.11; H3 -0.36 -1.14 5.45; H4 -1.47 0.20 5.31; C5 0.50 0.75 6.02; H6 1.56 0.48 5.89; H7 0.42 1.83 5.81; H8 0.26 0.62 7.09; C9 1.90 0.58 2.92; H10 2.42 0.00 3.72; H11 2.36 0.21 1.98; C12 2.27 2.06 3.10; H13 1.90 2.47 4.05; H14 3.36 2.24 3.06; H15 1.82 2.69 2.30; C16 -3.05 -1.32 3.05; H17 -4.02 -0.86 2.84; H18 -2.76 -1.08 4.08; H19 -3.21 -2.40 2.97; C20 -2.04 -0.89 1.98; N21 -1.56 0.61 2.10; C22 -2.40 1.76 2.65; H23 -2.88 2.25 1.77; C24 -3.55 1.53 3.63; H25 -3.25 1.00 4.54; H26 -4.40 1.01 3.17; H27 -3.91 2.53 3.93; C28 -1.42 2.78 3.24; H29 -1.02 2.42 4.20; H30 -0.59 3.00 2.56; H31 -1.94 3.74 3.43; N32 -0.67 -1.64 2.17; C33 -0.61 -2.78 3.17; H34 -1.16 -2.47 4.07; C35 0.85 -3.01 3.56; H36 1.31 -2.11 4.00; H37 0.92 -3.82 4.30; H38 1.46 -3.30 2.69; C39 -1.21 -4.11 2.71; H40 -1.24 -4.81 3.56; H41 -2.23 -4.01 2.32; H42 -0.58 -4.57 1.93; Al(s) -2.99 -1.26 0.17; Al(s) -1.02 1.35 0.29; Al(s) 0.14 -2.11 0.38"}, "doubts": ["Some of these results are doubtful; see the notes after them."], "notes_on_the_results": {"doubts": ["In DFT 1 of its 4 starts didn't stay whole, and the lowest of those became Al(C2H5)2* + iPr-amd*, so this minimum may be a high and short-lived one, whose energy is no guide to how strongly the face binds it."]}, "run_times": ["a search for a fragment's poses with the learned potential PET-MAD (180 atoms): 2,991 s on 16 vCPUs (Intel Xeon).", "relaxations with a learned potential, and not DFT (180 atoms): 38 s on one shared H100.", "rev-vdW-DF2 relaxation of a slab, 5 runs (138 to 180 atoms): 83 to 824 s each on 16 vCPUs (AMD EPYC).", "rev-vdW-DF2 single point on a slab, with a search for lower electronic states, 3 runs (138 to 180 atoms): 90 to 1,085 s each on 16 vCPUs (AMD EPYC).", "r²SCAN+rVV10 single point on a slab, with a search for lower electronic states, 2 runs (138 to 180 atoms): 339 to 475 s each on 16 vCPUs (AMD EPYC, Intel Xeon).", "optB88-vdW single point on a slab, with a search for lower electronic states, 2 runs (138 to 180 atoms): 152 to 234 s each on 16 vCPUs (AMD EPYC, Intel Xeon).", "RPBE single point on a slab, with a search for lower electronic states, 2 runs (138 to 180 atoms): 117 to 159 s each on 16 vCPUs (AMD EPYC).", "a run of the DFT code that needed more memory (180 atoms): 751 s on 16 vCPUs (AMD EPYC).", "rev-vdW-DF2 single point on a slab, with a search for lower electronic states (180 atoms): 869 s on 32 vCPUs (Intel Xeon).", "rev-vdW-DF2 force constants of an adsorbate by finite differences in the DFT code, 7 runs (180 atoms): 1,358 to 2,793 s each on 16 vCPUs (AMD EPYC, Intel Xeon)."]}